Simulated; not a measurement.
{"property": "XPS core-level shifts at a defect", "host": "litharge-type SnO", "formula": "SnO", "space_group": "P4/nmm", "defect": "K on a site of Sn", "symbol": "K_Sn(-1)", "charge": -1, "series": ["Core-level shifts of the host's atoms around a guest on a site of Sn in litharge-type SnO"], "method": "Every value is calculated by DFT, and not measured, in the plane-wave PAW program VASP 6.6.1. The cell has 120 sites, on a lattice from r²SCAN in our DFT code, with one mean-value k-point, a cutoff of 410 eV and the PAW files K_sv, O and Sn_d. The start is the lowest state of this charge in an earlier search of many sites, shapes and spins, in r²SCAN and HSE06. Its relaxation is in the meta-GGA r²SCAN, as a closed shell. That state's bonds, charges and core levels are used to choose at most three atoms, within 5.5 Å of the defect. On that structure, r²SCAN, the screened hybrid HSE06 and the GGA PBEsol give each one's binding energy as the difference of two total energies (ΔSCF), without and with a whole core hole. Its electron leaves the cell, the valence electrons relax, and the atoms and the other core electrons are held. The hole has no spin, and there is no spin–orbit coupling. Such an energy holds a constant of the PAW file, so only its shift is given, from a reference in the same supercell. Our own code aligns each cell with the perfect one by its far atoms' core levels, and takes out the potential of a charged defect's images, as Kumagai and Oba's point charges (Phys. Rev. B 89, 195205) in the crystal's calculated static permittivity. Bader charges are from critic2, with the smooth valence density summed in the whole density's basins, so they can differ from all-electron ones. The warm-ups start from neutral atoms' density, which in a charged cell draws a harmless warning from VASP's mixer (BRMIX).", "definitions": "A positive shift is to a higher binding energy. It's that between two peaks of one sample, with one Fermi level, in the limit of few defects. A defect that moves the Fermi level also moves all the peaks together, which isn't counted. A charged defect's own potential is counted, with no screening by free carriers or by a nearby defect of the other sign. The initial-state part is from the Kohn–Sham core level in the ground state, and the screening part is the rest, which is negative where the electrons screen the hole better than at the reference. The final state is the one that an SCF with a closed shell reached, and there are no satellites, widths or intensities. Few atoms lie beside a dilute defect, so a shift doesn't show that its peak could be seen. A small v is a vacancy.", "lab_check": "This method missed its lab check, whose mark was a mean miss of 25%. On 36 shifts of a host's atom with one or two known bonds changed, r²SCAN's mean miss was 0.63 eV, or 56% of the measured shifts' mean size (59% in HSE06 and 52% in PBEsol). Of the 34 that were measured at 0.3 eV or more, it gave 33 the right sign and 1 almost no shift, but it gave the smaller shift of Si–H in silicon the wrong sign. All are lines of O, C, Si, Ge or As, so no metal's line was checked, and none was measured at a lone defect in a bulk crystal. They are of the same bond at a surface, at an interface or in a film, where its strain, screening and charge differ. Our shift was too large in 13 of the 14 where our defect was charged (mostly O–H), and too small in 15 of the 22 where it was neutral. On 6 shifts between two forms of a guest, mostly in heavily doped or implanted samples, r²SCAN's mean miss was 2.55 eV (89%), with every sign right. Most of that miss is from two shifts in SiO₂ between forms of opposite charge, which it made about 2.5 times too large.", "known_error": "In our tests in r²SCAN, a cell about twice as large moved 35 shifts at 16 charged defects by a mean 0.02 eV (1.5% of their mean size) and at most 0.08, and 12 shifts at 6 neutral ones by a mean 0.04 eV (6%) and at most 0.15, at a deep defect in silicon. A cutoff of 600 eV with harder PAW files for the light elements moved 20 shifts by a mean 0.01 eV (0.7%). Like atoms' core levels in the perfect cells differ by up to 0.04 eV, and mostly by under 0.01, so a shift of under 0.1 eV means little. Searching 61 defects again, with three times the random moves, found a lower state at 7 of their 183 stable charges (4%).", "notes": ["K's own line isn't given, as this defect is the reference for K's other forms in this crystal."], "lines": [{"line": "O 1s", "atom": "O3", "which": "the O whose bonds the defect changes most, or one of several such, which is on or near a site of its own, 2.6 Å from the nearest part of the defect", "neighbours_in_r²SCAN": "3 Sn at 2.13 to 2.15 Å and 1 K at 2.61 Å", "Bader_charge_in_r²SCAN_e": -1.31, "against": "the line of O in the perfect crystal", "shift_eV": {"r²SCAN": -0.54, "HSE06": -0.55, "PBEsol": -0.52}, "agreement_between_methods": "The three methods agree on the sign. They span 0.03 eV, or 6% of their mean size.", "parts_in_r²SCAN_eV": {"initial_state": -0.71, "screening": 0.17}, "alignment_and_images_included_in_r²SCAN_eV": -0.24, "reference_sites_in_r²SCAN": [{"neighbours": "4 Sn at 2.23 Å", "Bader_charge_e": -1.32}]}, {"line": "Sn 3d", "atom": "Sn10", "which": "of the Sn at and around the defect, the one with the largest initial-state shift, which is on or near a site of its own, 3.7 Å from the nearest part of the defect", "neighbours_in_r²SCAN": "4 O at 2.15 to 2.30 Å", "Bader_charge_in_r²SCAN_e": 1.32, "against": "the line of Sn in the perfect crystal", "shift_eV": {"r²SCAN": -0.39, "HSE06": -0.39, "PBEsol": -0.36}, "agreement_between_methods": "The three methods agree on the sign. They span 0.03 eV, or 8% of their mean size.", "parts_in_r²SCAN_eV": {"initial_state": -0.38, "screening": -0.01}, "alignment_and_images_included_in_r²SCAN_eV": -0.24, "reference_sites_in_r²SCAN": [{"neighbours": "4 O at 2.23 Å", "Bader_charge_e": 1.32}]}], "structure_in_r²SCAN": {"shape": "One K lies 0.31 Å from a 4-fold site of Sn, with 4 O at 2.61 to 2.62 Å.", "largest_force_eV_per_Å": 0.02, "triplet_above_the_closed_shell_at_this_structure_and_k_point_eV": 0.82, "nearest_and_most_shifted_atoms": {"columns": "atom, x, y and z (Å from the defect's middle), Bader charge (e), and initial-state shift (eV; O 1s and Sn 3d) from its own site in the perfect crystal, or for one of the defect's own atoms from its reference", "rows": ["K1 0.000 0.000 0.000 +0.80 –", "O2 0.013 2.060 1.605 -1.31 -0.71", "O3 -0.010 -2.062 1.602 -1.31 -0.71", "O4 2.088 -0.024 1.580 -1.31 -0.68", "O5 -2.085 0.021 1.584 -1.31 -0.68", "Sn6 1.910 1.909 -2.390 +1.30 -0.08", "Sn7 -1.907 1.909 -2.393 +1.30 -0.07", "Sn8 -1.909 -1.909 -2.393 +1.30 -0.08", "Sn9 1.911 -1.908 -2.396 +1.30 -0.06", "Sn10 -1.893 -1.862 2.620 +1.32 -0.38", "Sn11 1.898 1.859 2.619 +1.32 -0.38", "Sn12 1.882 -1.892 2.613 +1.32 -0.37", "Sn13 -1.880 1.891 2.617 +1.32 -0.37", "Sn14 0.023 3.775 0.349 +1.31 -0.36", "Sn15 -0.019 -3.778 0.346 +1.30 -0.36", "Sn16 -3.817 0.019 0.353 +1.31 -0.35"]}, "primitive_cell_Å": ["3.8079 0.0000 0.0000", "0.0000 3.8079 0.0000", "0.0000 0.0000 4.9387"], "supercell_matrix": [[-1, -2, 2], [2, 1, 2], [-2, 3, 0]], "nearest_image_Å": 13}, "run_times": ["r²SCAN relaxation in VASP, with core levels and a triplet's single point (120 atoms): 932 s on 16 vCPUs (AMD EPYC).", "r²SCAN relaxation of the perfect cell in VASP, with core levels (120 atoms): 358 s on 16 vCPUs (Intel Xeon).", "r²SCAN single point in VASP, and its Bader charges in critic2, 2 runs (120 atoms): 309 to 452 s each on 16 vCPUs (AMD EPYC, Intel Xeon).", "r²SCAN single points without a core hole and with each, in VASP, from a semilocal warm-up, 3 runs (120 atoms): 776 to 1,772 s each on 16 vCPUs (AMD EPYC, Intel Xeon).", "HSE06 single point without a core hole, in VASP, from a semilocal warm-up, 2 runs (120 atoms): 1,122 to 1,658 s each on 16 vCPUs (AMD EPYC, Intel Xeon).", "HSE06 single point with a core hole, in VASP, from a semilocal warm-up, 4 runs (120 atoms): 1,395 to 1,741 s each on 16 vCPUs (AMD EPYC, Intel Xeon).", "PBEsol single points without a core hole and with each, in VASP, from a semilocal warm-up, 3 runs (120 atoms): 269 to 534 s each on 16 vCPUs (AMD EPYC, Intel Xeon).", "PBEsol single point without a core hole, in VASP, from a semilocal warm-up (120 atoms): 191 s on 16 vCPUs (AMD EPYC)."]}